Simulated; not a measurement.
{"formula": "Li8N2Se", "space_group": "I4_1md", "property": "point defect", "of": {"defect": "F on Se's site"}, "method": {"name": "HSE06 supercell at one k-point, with the atoms held where r²SCAN left them after a search in PBEsol, and corrected for its size", "program": "VASP 6.6.1, with our DFT code for the band gap and the permittivities, and pydefect 0.10.1 for the correction"}, "notes": ["Charges from +1 to −1 were calculated, in a supercell of 88 atoms whose images lie 9.9 Å apart. There, at one mean-value k-point, away from Γ, VASP relaxed eleven defect structures with PBEsol, and then, with r²SCAN, the best at each charge that the defect held. A relaxation stops, often at its first step in the second functional, once it is predicted to gain under 4 meV more in the first or 8 meV in the second, and that gain is counted. One that runs out of steps may have up to 50 meV left. The size correction (after Kumagai and Oba) uses a static permittivity of 18.5 to 18.6 by axis.", "Only the nearest neighbours are listed, so longer bonds may be left out.", "The remaining notes are on the crystal's structure and ground state.", "The gap in r²SCAN is typically 20 to 30% too narrow, by our tests."], "caution": "Some of these results are doubtful; see the notes after them.", "values": {"host_band_gap_eV": 3.0, "stable_charges": [1, 0, -1], "transition_levels": [{"charges": "+1/0", "above_valence_band_eV": 1.75, "below_conduction_band_eV": 1.25}, {"charges": "0/-1", "above_valence_band_eV": 2.52, "below_conduction_band_eV": 0.48}]}, "structure": {"cell": {"a": 7.02, "c": 9.897}, "sites": [["Li", "4a", 0, 0, 0], ["Li", "4a", 0, 0, 0.4229], ["Li", "8b", 0, 0.1533, 0.1935], ["Li", "16c", 0.1881, 0.2353, 0.5584], ["N", "8b", 0, 0.2685, 0.3841], ["Se", "4a", 0, 0, 0.7349]], "relaxed_in": "r²SCAN", "starting_structure": "a calculated one from the Materials Project"}, "ground_state": {"method": "r²SCAN", "program": "our DFT code", "energy_above_hull_meV_per_atom": 0, "magnetic_order": "none"}, "notes_on_the_results": {"notes": ["VASP then ran HSE06 on three of the defect's structures and on the perfect cell, with the atoms held. Those are the states that were stable in r²SCAN or might become so, and the hybrid hasn't tested any other charge. The valence-band top is the perfect cell's highest level, moved by r²SCAN's step from its k-point to the true top, and the gap of 3.0 eV is HSE06's by our DFT code.", "As the Fermi level rises through the gap, the defect's charge goes from +1 to 0, then −1. (+1/0) lies 1.75 eV above the valence-band top and 1.25 eV below the conduction-band bottom. (0/−1) lies 2.52 eV above the valence-band top and 0.48 eV below the conduction-band bottom.", "Counting from the valence-band top, the study from r²SCAN's energies, in the same gap, has (+1/0) at 1.76 eV; (0/−1) at 2.60 eV.", "At a charge of +1, it has 5 Li at 1.97 to 2.07 Å, where Se had 12 Li at 2.62 to 3.19 Å (of which 8 Li are now 3.25 to 4.25 Å away), and lies 1.4 Å off the site. At a charge of 0, with one unpaired electron, it has 5 Li at 1.93 Å, where Se had 12 Li at 2.62 to 3.19 Å (of which 8 Li are now 3.31 to 4.26 Å away), and lies 1.5 Å off the site. At a charge of −1, it has 5 Li at 1.79 to 1.99 Å, where Se had 12 Li at 2.62 to 3.19 Å (of which 7 Li are now 3.46 to 4.28 Å away), and lies 1.5 Å off the site.", "HSE06 often makes so wide a gap too narrow, by a few tenths of an eV or, in the widest, by over 2 eV, so levels may lie further from one edge or both than is given, and one just inside the true gap may be missed."], "on_the_method": {"known_error": "Twenty donors' levels were 0.13 eV from measured ones on average, but the eight deeper than 0.1 eV were 0.3 off and the worst 1.2."}}, "run_times": {"this_property": ["Our DFT code, r²SCAN single point (22 atoms, 75 k-points): 10 s on 4 vCPUs (Intel Xeon).", "Our DFT code, HSE06 single point with band energies (22 atoms, 75 k-points, bands at 4 k-points): 1.8 min on 16 vCPUs (Intel Xeon).", "Our DFT code, r²SCAN single point with band energies (22 atoms, 75 k-points, bands at 4 k-points): 12 s on 4 vCPUs (Intel Xeon).", "Our DFT code, r²SCAN DFPT Γ-point phonons, permittivity and Born charges with their ground state (22 atoms, 75 k-points, further k-points of its own for the field's response): 41 s on 16 vCPUs (AMD EPYC).", "pydefect, finite-size charge corrections, 12 runs: 2 to 3 s each on 4 vCPUs, summing to 30 s.", "Its runs, timed or not, include those on the perfect crystal, and the semilocal search for the defect's structures."]}}